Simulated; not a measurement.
{"formula": "PdAu2Zn", "space_group": "I4/mmm", "property": "optical response and colour of a metal", "method": {"name": "r²SCAN", "program": "dft", "known_error": "In our tests on 21 metals, its reflectance near 633 nm missed the measured one by 4 percentage points in the median, but by 19 to 28 in copper, TiN and AuAl₂, and in an earlier test by 38 in VN."}, "notes": ["The spectrum is that of independent particles, without local fields or spin–orbit coupling. The free electrons' damping isn't calculated, but taken as 0.1 eV. The transitions between bands are smeared by 0.1 eV, and their lifetimes, which would smooth peaks and dips, are left out.", "A reflectance is a flat surface's at normal incidence, and the colour is that of its mirror reflection in daylight. They and ε are means over polarisations. The film is free-standing and has that mean ε, and the sunlight is AM1.5G. The sphere is far smaller than the wavelength, and a value for a range is a mean over photon energy.", "r²SCAN puts the filled d bands of Au too high, so any transitions from them begin too low, in a true metal by some tenths of an eV.", "The lowest plasmon is taken as the first energy at which ε₁ rises through zero with an ε₂ under 2, or under 5 if that zero is sharp."], "values": {"unscreened_plasma_energy_of_free_electrons_eV": 7.01, "least_unscreened_plasma_energy_over_polarisations_eV": 6.44, "polarisation_of_plasmon_and_onset": "along c", "lowest_plasmon_eV": null, "interband_onset_eV": null, "reflectance_percent": {"450 nm": 51, "550 nm": 63, "633 nm": 66, "650 nm": 66}, "permittivity_at_633_nm": {"ε1": -11, "ε2": 17}, "interband_ε2": {"0.5 eV": 24, "0.75 eV": 13, "1 eV": 21, "1.25 eV": 18, "1.5 eV": 18, "2 eV": 15, "3 eV": 8.8, "5 eV": 5.3}, "plasmonic_quality_−ε1/ε2_at_633_nm": 0.64, "colour_CIELAB": {"L*": 83, "a*": 0, "b*": 10, "C*": 10}, "sunlight_absorbed_by_an_opaque_piece_percent": 31, "daylight_through_a_10_nm_film_percent": 31, "width_of_hyperbolic_range_eV": 0.0, "absorption_of_a_small_sphere_in_water_um2_per_um3": {"400 to 700 nm": 23, "700 to 1350 nm": 4.6}, "mean_interband_ε2_from_800_to_2500_nm": 17}, "structure": {"cell": {"a": 4.016, "c": 15.811}, "sites": [["Pd", "4c", 0, 0.5, 0], ["Au", "4d", 0, 0.5, 0.25], ["Au", "4e", 0, 0, 0.121], ["Zn", "4e", 0, 0, 0.3862]], "relaxed_in": "r²SCAN", "starting_structure": "a calculated one, made by putting other elements into a structure from the Materials Project or the Crystallography Open Database and relaxing it with the learned potential PET-OMat"}, "ground_state": {"method": "r²SCAN", "program": "dft", "energy_above_hull_meV_per_atom": 52, "magnetic_order": "none"}, "notes_on_the_results": {"notes": ["The free electrons' plasma energy is 7.01 eV (6.4 across c and 8.0 along c). The plasmon is given for light polarised along c, where the crystal conducts best. That polarisation's ε₁ first rises through zero at 5.75 eV, but with an ε₂ of 4.8 that is too damped to count as a plasmon. With such a loss a zero counts only if its width is under a fifth of its energy, and this one's width is more than that energy. That polarisation has no plasmon up to 24 eV.", "Up to 8 eV, the mean ε₂ of the transitions between bands has a local peak of 20 at 1.0 eV. For light polarised along c, the ε₂ of the transitions between bands is already over 1 at 0.3 eV, the lowest energy that is looked at, so no onset is given.", "The absorption of a small sphere of it in water has no strong, clear peak between 0.5 and 5 eV, but rises to 78 μm² per μm³ by 5 eV. The sphere's plasmon needs ε₁ near −3.5 and a small ε₂.", "From 6.75 eV to 7.66 eV, ε₁ is negative for one polarisation and positive for another, and that is the widest of several such stretches. But to count as hyperbolic it has to be larger in size than ε₂ in both, and no such range is 0.05 eV wide. Within that stretch it comes nearest at 7.00 eV, where ε is −0.18 + 4.2i across c and 0.34 + 3.5i along c.", "The remaining notes are on the crystal's structure and ground state.", "The crystal lies 52 meV per atom above another structure of this formula, one from Alexandria in space group P4/mmm."]}, "run_times": {"this_property": ["r²SCAN single point with independent-particle optics (8 atoms, 512 k-points, 119 bands, k·p interpolation between the k-points): 84 s on 4 vCPUs (AMD EPYC)."]}}